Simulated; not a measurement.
{"formula": "BaZn2V2O8", "space_group": "P-3", "property": "Bader charges", "method": {"name": "r²SCAN, with Bader's analysis of the density", "program": "our DFT code", "known_error": "In our tests on over 100 crystals, our DFT code's and VASP's mean charges of an element differed by 0.01 e in the median, and by about 0.3 e at most, in perchlorates, where our DFT code's match a calculation with all the electrons."}, "notes": ["Sites are numbered by element in the order of the structure's list, and are given only where an element's atoms differ by 0.05 e or more.", "A Bader charge is not an oxidation state: in a salt it's usually smaller, and in an alloy it also counts how the atoms share the space.", "Our own script averages the atoms' charges, and gives any maximum of the density on a bond between two like atoms of a non-metal or metalloid to those atoms.", "The remaining notes are on the crystal's structure and ground state.", "In our tests on thirteen oxides of pentavalent V, the gap in r²SCAN was from 13% narrower than the measured one to 30% wider, and more often wider."], "structure": {"cell": {"a": 5.553, "c": 8.146}, "sites": [["Ba", "1a", 0, 0, 0], ["Zn", "2d", "1/3", "2/3", 0.2915], ["V", "2d", "1/3", "2/3", 0.7284], ["O", "2d", "1/3", "2/3", 0.524], ["O", "6g", 0.0187, 0.4066, 0.8026]], "relaxed_in": "r²SCAN", "starting_structure": "a calculated one, made by putting other elements into a structure from the Materials Project or the Crystallography Open Database and relaxing it with the learned potential PET-OMat"}, "values": {"mean_charges_e": {"Ba": 1.71, "Zn": 1.39, "V": 2.27, "O": -1.13}, "charges_of_unlike_sites_e": {"O1": -1.05, "O2": -1.15}, "mean_basin_volumes_Å3": {"Ba": 25.8, "Zn": 11.3, "V": 7.7, "O": 17.6}}, "ground_state": {"method": "r²SCAN", "program": "our DFT code", "energy_above_hull_meV_per_atom": 1, "magnetic_order": "none"}, "notes_on_the_results": {"notes": ["The basins leave out 6% of the cell, where the density is under 0.001 electrons per bohr³."]}, "run_times": {"this_property": ["Our DFT code, r²SCAN single point with Bader charges (13 atoms, 192 k-points): 22 s on 4 vCPUs (AMD EPYC)."]}}